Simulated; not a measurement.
{"formula": "Ta4VMo", "space_group": "P4/mmm", "property": "Bader charges", "method": {"name": "r²SCAN, with Bader's analysis of the density", "program": "our DFT code", "known_error": "In our tests on over 100 crystals, our DFT code's and VASP's mean charges of an element differed by 0.01 e in the median, and by about 0.3 e at most, in perchlorates, where our DFT code's match a calculation with all the electrons."}, "notes": ["Sites are numbered by element in the order of the structure's list, and are given only where an element's atoms differ by 0.05 e or more.", "A Bader charge is not an oxidation state: in a salt it's usually smaller, and in an alloy it also counts how the atoms share the space.", "Our own script averages the atoms' charges, and gives any maximum of the density on a bond between two like atoms of a non-metal or metalloid to those atoms.", "Electrons between the atoms, as in an electride, count as an atom's unless the density has a maximum there.", "The values leave out spin–orbit coupling.", "The remaining notes are on the crystal's structure and ground state.", "r²SCAN can give a metal moments that are too large, or that the real one lacks, and can choose the wrong order."], "values": {"mean_charges_e": {"Ta": 0.08, "V": 0.3, "Mo": -0.61}, "charges_of_unlike_sites_e": {"Ta1": 0.28, "Ta2": -0.12}, "mean_basin_volumes_Å3": {"Ta": 17.8, "V": 12.7, "Mo": 17.9}}, "structure": {"cell": {"a": 3.238, "c": 9.7}, "sites": [["Ta", "2g", 0, 0, 0.3377], ["Ta", "2h", 0.5, 0.5, 0.1568], ["V", "1a", 0, 0, 0], ["Mo", "1d", 0.5, 0.5, 0.5]], "relaxed_in": "r²SCAN", "starting_structure": "a calculated one from the Alexandria database"}, "ground_state": {"method": "r²SCAN", "program": "our DFT code", "energy_above_hull_meV_per_atom": 41, "magnetic_order": "antiferromagnetic"}, "run_times": {"this_property": ["Our DFT code, r²SCAN single point with Bader charges (12 atoms, 432 k-points, spin-polarised): 33 s on 16 vCPUs (AMD EPYC)."]}}